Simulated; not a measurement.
{"formula": "TaB2", "space_group": "P6/mmm", "property": "sound speeds, the Debye temperature, and rough estimates of the thermal conductivity", "method": {"name": "Christoffel's equation for sound, starting from the crystal as relaxed in LDA", "program": "dft", "run_in": "LDA", "by_quantity": ["Debye temperature, longitudinal speed of sound, transverse speed of sound: LDA, from the elastic constants"], "in_general": "The elastic constants, from strained cells in the ground state's own method, give the speeds and the Debye temperature. Cahill's model gives the conductivity of a glass, and Slack's formula a rough one for the crystal, with no scattering calculated and the anharmonicity guessed from Poisson's ratio. In our test on 51 measured crystals, with r²SCAN's elastic constants, Slack's was typically off by a factor of 2.6, either way. The ground state's own program gives the stresses. Our own scripts fit the elastic constants to them, and apply the published formulas."}, "structure": {"cell": {"a": 3.065, "c": 3.264}, "sites": [["Ta", "1a", 0, 0, 0], ["B", "2d", "1/3", "2/3", 0.5]], "relaxed_in": "LDA", "starting_structure": "a measured one from the Crystallography Open Database"}, "values": {"longitudinal_sound_speed_of_a_polycrystal_in_km/s": 7.04, "shear_sound_speed_of_a_polycrystal_in_km/s": 4.18, "Debye_mean_of_the_sound_speeds_in_km/s": 4.61, "highest_sound_speed_in_any_direction_in_km/s": 7.23, "lowest_sound_speed_in_any_direction_in_km/s": 3.67, "acoustic_impedance_of_a_polycrystal_in_MRayl": 89.2, "Debye_temperature_from_the_elastic_constants_in_K": 664, "least_lattice_thermal_conductivity_at_300_K_by_Cahill's_model_in_W/(m_K)": 1.53, "lattice_thermal_conductivity_at_300_K_by_Slack's_formula_in_W/(m_K)": null}, "notes_on_the_results": {"notes": ["Sound, from the elastic constants by the DFT code's LDA: in a polycrystal 7.04 km/s lengthwise and 4.18 in shear, from a bulk modulus of 334 GPa, a shear modulus of 221 GPa and a density of 12.67 g/cm³. Its acoustic impedance is 89.2 MRayl.", "The three waves' speeds in km/s are 7.18, 4.45 and 4.34 along a; 6.27, 4.34 and 4.34 along c. Over all directions they range from 3.67 to 7.23.", "Debye temperature: 664 K, from a mean speed of 4.61 km/s, which is over the single crystal's directions and weights the slowest waves most.", "Cahill's model gives 1.53 W/(m K) at 300 K for the conductivity that its lattice would have as a glass, which is roughly the least that it could have.", "In LDA it is a metal, whose electrons carry and scatter heat, so Slack's estimate is left out."]}, "run_times": {"this_calculation": ["LDA relaxation in a fixed cell for the elastic constants, 2 runs (3 atoms, 13,248 k-points, 1 step): 3 to 7 s each on 4 vCPUs (Intel Xeon).", "LDA relaxation in a fixed cell for the elastic constants, 2 runs (3 atoms, 13,248 k-points, 3 steps): 30 to 37 s each on 16 vCPUs (Intel Xeon).", "Together these used 19 vCPU-minutes."]}}